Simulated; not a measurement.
{"formula": "YAgSe2", "space_group": "P2_12_12_1", "property": "spin–orbit splittings at the band edges", "method": {"name": "r²SCAN with spin–orbit coupling", "program": "dft", "known_error": "In our tests on 11 semiconductors with no atom heavier than tellurium, r²SCAN's split-off energies were typically 5% under the measured ones (in Carrier and Wei, arXiv:cond-mat/0403409), while its gaps are usually too narrow, and its spin splittings have had only one test against measurement (Sakano et al., arXiv:1205.3005)."}, "notes": ["The bands, and so the gap, were made self-consistent with spin–orbit coupling, with no atom moved.", "The remaining notes are on the crystal's structure and ground state.", "A real form can lie above another if it is made at high pressure or temperature. DFT can also misrank two forms, as r²SCAN puts rutile above anatase, and hcp Co above bcc.", "r²SCAN puts Cu's and Ag's filled d levels too high, so such a compound's gap is typically 0.6 to 1.1 eV too narrow, and can close."], "values": {"r²SCAN_gap_without_the_coupling_eV": 1.57, "r²SCAN_gap_with_the_coupling_eV": 1.57, "valence_top_at": "Γ", "conduction_bottom_at": "Γ", "valence_spin_splitting_meV": 0, "valence_spin_splitting_coefficient_α_eV_Å": 0.15, "conduction_spin_splitting_meV": 5, "conduction_spin_splitting_coefficient_α_eV_Å": 0.14}, "structure": {"cell": {"a": 4.243, "b": 6.821, "c": 13.787}, "sites": [["Ag", "4a", 0.005, 0.2051, 0.3743], ["Y", "4a", 0.2302, 0.7055, 0.3725], ["Se", "4a", 0.2305, 0.5905, 0.7262], ["Se", "4a", 0.2349, 0.991, 0.5258]], "relaxed_in": "r²SCAN", "starting_structure": "a calculated one from the Materials Project"}, "ground_state": {"method": "r²SCAN", "program": "dft", "energy_above_hull_meV_per_atom": 10, "magnetic_order": "none"}, "notes_on_the_results": {"notes": ["Without the coupling, neither edge is a threefold level that lies clear of the other bands, so no split-off energy is given.", "Spins at the valence edge: the band's two branches lie within 1 meV of each other. Near Γ they part by 2αk, with a linear coefficient α of 0.15 eV Å along [0 0 1] and 0.06 across it. The spins point towards the point or away from it, in a radial pattern, one way where k lies along [0 0 1] and the other way where it lies across that. Their component along any one axis makes up at most 76% of their squared length, with each direction of k weighted by its splitting squared. Rashba's pattern makes up 0% of the spins' squared length, with the same weights.", "Spins at the conduction edge: the band's two branches lie 4.9 meV apart. The edge lies 0.031 Å⁻¹ from Γ, where time reversal makes them meet, and under 1 meV lower than the band there. Near Γ they part by 2αk, with a linear coefficient α of 0.14 eV Å along [1 0 0] and next to nothing across it. The spins keep mostly to one axis, along [1 0 0]. Their component along it makes up 93% of their squared length, with each direction of k weighted by its splitting squared. Rashba's pattern makes up 0% of the spins' squared length, with the same weights.", "The remaining notes are on the crystal's structure and ground state.", "The crystal lies 10 meV per atom above another structure of this formula, one built by analogy with a form of YAgTe₂, in space group P-42_1m."]}, "run_times": {"this_property": ["r²SCAN+SOC single point with band energies (16 atoms, 24 k-points, with a search for the band edges over many further k-points): 2.2 min on 16 vCPUs (AMD EPYC)."]}}